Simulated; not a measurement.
{"formula": "Pu2Cl3F", "space_group": "C2/m", "property": "orbital make-up of the electronic states", "method": {"name": "r²SCAN+U (U = 1 eV on Pu), with Löwdin's projections of the states", "program": "dft", "known_error": "We haven't tested it with a U on an f shell, and without a U another choice of orbitals often changes a share by 10 to 60% of itself, and typically moves a centre by 0.1 eV, or by 0.3 for an early metal's d and 0.7 for a metal's p."}, "notes": ["The DFT code projects the states on free atoms' orbitals, made orthogonal by Löwdin's method, and our own script averages over energy, so counts and shares are approximate.", "A shell's centre is the mean energy of the middle 80% of its filled states, over all its element's atoms, and its marks are the means around their 10% and 90% points. Its count includes its share of the bonds, so a formally empty shell has one too.", "What a shell has below the lowest energy that is counted, as in the 2s bands of N, O and F, is left out, so its count can be short.", "Energies are from the Fermi level, and states are counted down to −12 eV. A shell may have gaps between its marks, so its centre is a mean and needn't be a level. Weight in a distant band can pull a mark far out, and the centre too.", "The U lowers the filled states of the shell that it acts on and raises the empty ones, so these figures depend on its size.", "In reality the 5f states of Pu are much changed by spin–orbit coupling and by correlation, which are left out, so their figures are only a rough guide.", "Densities of states are of both spins, and are converged to about 5%, except beside narrow peaks and in dips. Those at the Fermi level are averaged over about 0.1 eV, so beside a steep edge they take in its tail.", "The rest of the states lies in shells that aren't named, such as most elements' outer s, or in no orbital, as between the atoms. Most metals' empty p shells aren't projected on, so their neighbours' counts and shares take in part of that weight.", "The d shell of Pu is wide enough to take in part of the neighbours' states, so its weight in the filled states and at the Fermi level can be too high.", "The remaining notes are on the crystal's structure and ground state.", "The ground state's moments on plutonium are the spins alone, without the orbital moments that spin–orbit coupling brings. The real moments on plutonium, and their order, may be quite different, and in many such metals they vanish.", "r²SCAN+U can choose the wrong magnetic order, or give one to a crystal that really has none."], "caution": "The crystal's structure or ground state is in some doubt; see the notes after the results.", "structure": {"cell": {"a": 15.077, "b": 4.186, "c": 10.618, "beta": 112.22}, "sites": [["Pu", "4i", 0.0944, 0, 0.4492], ["Pu", "4i", 0.3584, 0, 0.1803], ["Cl", "4i", 0.1558, 0, 0.0126], ["Cl", "4i", 0.2737, 0, 0.3847], ["Cl", "4i", 0.4402, 0, 0.7527], ["F", "4i", 0.0884, 0, 0.6861]], "relaxed_in": "r²SCAN+U (U = 1 eV on Pu)", "starting_structure": "a calculated one from the Alexandria database"}, "values": {"filled_shells": {"Pu 6d": {"electrons_per_atom": 1.1, "centre_eV": -5.46, "lower_mark_eV": -8.2, "upper_mark_eV": -0.8}, "Pu 5f": {"electrons_per_atom": 5.7, "centre_eV": -1.05, "lower_mark_eV": -1.9, "upper_mark_eV": -0.4}, "Cl 3p": {"electrons_per_atom": 5.3, "centre_eV": -5.72, "lower_mark_eV": -6.6, "upper_mark_eV": -5.1}, "F 2p": {"electrons_per_atom": 5.5, "centre_eV": -8.18, "lower_mark_eV": -8.4, "upper_mark_eV": -7.3}}, "states_at_the_fermi_level_per_eV_per_atom": 0.73, "mean_states_per_eV_per_atom_in_ranges_from_the_fermi_level": {"−1.5 to 0 eV": 1.11, "−0.3 to 0 eV": 0.56, "0 to 0.3 eV": 0.28, "0 to 1.5 eV": 0.39}, "shares_at_the_fermi_level_percent": {"Pu 5f": 95, "Pu 6d": 2, "Cl 3p": 2, "the rest": 1}, "states_at_the_fermi_level_per_eV_per_atom_of_its_element": {"Pu 6d": 0.044, "Pu 5f": 2.07, "Cl 3p": 0.026, "F 2p": 0.017}}, "ground_state": {"method": "r²SCAN+U", "program": "dft", "energy_above_hull_meV_per_atom": 35, "magnetic_order": "antiferromagnetic", "kind_of_order_is_decided_in_this_method": false}, "notes_on_the_results": {"notes": ["Within 1.5 eV of the Fermi level the density of states, per eV and atom and averaged over about 0.1 eV, is highest (2.02) at −0.65 eV. It stays above half of that from −0.83 to −0.48 eV. Unaveraged, it is under 0.002, as in a gap or a very light band, from about +0.12 to +0.57 eV.", "The remaining notes are on the crystal's structure and ground state.", "The lowest calculated mixture of competing phases rests on the fitted energy of Pu, with which that metal's compounds can be off by 1 eV for each of its atoms. Alloys and other metal-rich compounds of Pu are left out in r²SCAN+U, and one of them might lower the mixture.", "The magnetic order is undecided, since the lowest states are too close to rank with confidence.", "The electrons with a U may settle in several states, and this is the lowest that a search found in this cell.", "The crystal comes out as a metal with its U, which suits insulators: a U favours moments, and an order of charges or orbitals that would open a gap can be missed."]}, "run_times": {"this_property": ["r²SCAN+U single point with density of states (24 atoms, 243 k-points, 1,280-point k-mesh for the density of states, spin-polarised): 10 min on 16 vCPUs (Intel Xeon)."]}}